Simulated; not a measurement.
{"formula": "CaMg3Bi3", "space_group": "R-3", "property": "orbital make-up of the electronic states", "method": {"name": "r²SCAN+rVV10, with Löwdin's projections of the states", "program": "our DFT code", "known_error": "In our tests on 61 crystals, our DFT code and VASP agreed within 0.05 eV on a centre and 1 point on a share nine times in ten, but another choice of orbitals often changes a share by 10 to 60% of itself, and typically moves a centre by 0.1 eV, or by 0.3 for an early metal's d and 0.7 for a metal's p."}, "notes": ["Our DFT code projects the states on free atoms' orbitals, made orthogonal by Löwdin's method, and our own script averages over energy, so counts and shares are approximate.", "A shell's centre is the mean energy of the middle 80% of its filled states, over all its element's atoms, and its marks are the means around their 10% and 90% points. Its count includes its share of the bonds, so a formally empty shell has one too.", "Energies are from the Fermi level, and states are counted down to −17 eV. A shell may have gaps between its marks, so its centre is a mean and needn't be a level. Weight in a distant band can pull a mark far out, and the centre too.", "Densities of states are of both spins, and are converged to about 5%, except beside narrow peaks and in dips. Those at the Fermi level are averaged over about 0.1 eV, so beside a steep edge they take in its tail.", "The rest of the states lies in shells that aren't named, such as most elements' outer s, or in no orbital, as between the atoms. Most metals' empty p shells aren't projected on, so their neighbours' counts and shares take in part of that weight.", "The empty d shell of Ca is projected on for the shares, and not for the counts.", "The d shell of Ca is wide enough to take in part of the neighbours' states, so its weight at the Fermi level can be too high.", "These states are calculated without spin–orbit coupling, which would split Bi 6p."], "structure": {"cell": {"a": 8.201, "c": 22.404}, "sites": [["Ca", "6c", 0, 0, 0.1662], ["Mg", "18f", -0.0003, 0.336, 0.3773], ["Bi", "18f", -0.0008, 0.3268, 0.5772]], "relaxed_in": "r²SCAN+rVV10", "starting_structure": "a calculated one from the Alexandria database"}, "values": {"filled_shells": {"Bi 6s": {"electrons_per_atom": 1.9, "centre_eV": -10.19, "lower_mark_eV": -10.5, "upper_mark_eV": -8.5}, "Bi 6p": {"electrons_per_atom": 4.6, "centre_eV": -1.54, "lower_mark_eV": -3.3, "upper_mark_eV": -0.3}}, "states_at_the_fermi_level_per_eV_per_atom": 0.49, "mean_states_per_eV_per_atom_in_ranges_from_the_fermi_level": {"−1.5 to 0 eV": 0.82, "−0.3 to 0 eV": 0.73, "0 to 0.3 eV": 0.34, "0 to 1.5 eV": 0.096}, "shares_at_the_fermi_level_percent": {"Bi 6p": 88, "Ca 3d": 6, "Bi 6s": 1, "the rest": 6}, "states_at_the_fermi_level_per_eV_per_atom_of_its_element": {"Ca 3d": 0.19, "Bi 6s": 0.008, "Bi 6p": 1.01}}, "ground_state": {"method": "r²SCAN+rVV10", "program": "our DFT code", "energy_above_hull_meV_per_atom": 107, "magnetic_order": "none"}, "notes_on_the_results": {"notes": ["Within 1.5 eV of the Fermi level the density of states, per eV and atom and averaged over about 0.1 eV, is highest (0.98) at −0.30 eV. It stays above half of that from −2.08 to +0.03 eV, which reaches beyond those 1.5 eV. Within 1.5 eV of the Fermi level it is lowest (0.000) at +1.35 eV.", "The remaining notes are on the crystal's structure and ground state.", "Spin–orbit coupling takes the ground state's density of states at the Fermi level from 0.49 to 0.32 per eV per atom."]}, "run_times": {"this_property": ["Our DFT code, r²SCAN+rVV10 single point with density of states, 2 runs (14 atoms, 6×6×6 k-mesh, 10×10×10 k-mesh for the density of states): 97 s to 2.3 min each on 16 vCPUs (Intel Xeon).", "Of these, the runs added for the analysis of the shells (methods run: r²SCAN+rVV10) used 26 vCPU-minutes.", "Of these, the runs added for the analysis of the Fermi level (methods run: r²SCAN+rVV10) used 37 vCPU-minutes.", "A calculation may also rest on runs that weren't added for it."]}}